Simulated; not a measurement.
{"title": "On β-ZrF₄(100), AlCl(CH₃)₂ hands one CH₃ to one Zr atom, and leaves with one of the surface's halogen atoms", "sort": "barrier of a ligand exchange", "process": "A model of a step in thermal atomic layer etching. Materials and reagents are varied systematically, so this pair needn't be a known or workable etch.", "equation": "F* + AlCl(CH₃)₂ → CH₃* + AlFCl(CH₃)", "notation": "A star marks what is bound to the surface. Each gas is the one written molecule, though some would condense or form dimers, as those of Al and Ga do strongly.", "surface": "β-ZrF₄(100). The reacting atom is one of the top Zr atoms, chosen for its low coordination. It starts with 6 F as neighbours, of which 1 F is terminal. Only paths that hand the ligand to that atom were searched.", "series": [{"series": "On fluorides and fluorinated surfaces, AlCl(CH₃)₂ hands one CH₃ to a metal atom, and leaves with one of the surface's halogen atoms", "what_changes": "the surface", "here": "β-ZrF₄(100)"}, {"series": "On surfaces of ZrF₄, AlCl(CH₃)₂ hands one CH₃ to a metal atom, and leaves with one of the surface's halogen atoms", "what_changes": "the face or the site", "here": "β-ZrF₄(100)"}, {"series": "On β-ZrF₄(100), a reagent hands one CH₃ to one Zr atom, and leaves with one of the surface's halogen atoms", "what_changes": "the reagent", "here": "AlCl(CH₃)₂"}, {"series": "On β-ZrF₄(100), a compound of Al hands one CH₃ to one Zr atom, and leaves with one of the surface's halogen atoms", "what_changes": "the ligands that stay", "here": "AlCl(CH₃)₂"}, {"series": "On β-ZrF₄(100), AlCl(CH₃)₂ hands one CH₃ after another to one Zr atom", "what_changes": "the number that the atom has already", "here": 0}], "method": {"slab": "The slab was cut from the crystal, at r²SCAN+rVV10's lattice, as a stoichiometric and nonpolar one whose ending the learned potential PET-MAD chose. Both its sides were relaxed in r²SCAN+rVV10 before its lowest atoms were held. For this record DFT relaxed all but the 54 held atoms of the slab's 160 (Zr₃₂F₁₂₈), in a periodic cell of 12.59 by 12.59 Å at 75° (1.54 nm²) that is 30 Å high.", "dft": "Plane-wave PAW DFT, with a cutoff of 570 eV (around which the plane waves fade out), the Γ point alone, Gaussian smearing of 0.02 eV and a dipole correction. Each gas is one molecule in a box, at the same cutoff. Structures were converged on r²SCAN+rVV10's own forces, to 0.03 eV/Å unless a doubt says otherwise, by our optimiser, in which a learned potential only chooses the next point. Each energy is then a single point with a search for lower electronic states, magnetic ones included. The values in HSE06-D3(BJ), rev-vdW-DF2, RPBE and ωB97M-V are such single points on r²SCAN+rVV10's structures, and not those methods' own minima or saddles. RPBE has no dispersion term, so can put a state that dispersion binds, as it does a large adsorbed molecule, far too high.", "search": "Paths were searched with the potential PET-MAD (PET-MAD-S 1.6, learned from r²SCAN without spin), with D3(BJ) added. From 30 choices of reacting atoms it relaxed 268 poses with the bonds half made, tried to climb from 55 of them to saddles, and drove the bonds from 20 other starts, and found 39 paths, repeats included. The choices were of these sorts: Al goes to a terminal F of the same Zr atom; Al goes to a terminal F that isn't bonded to that Zr atom; Al goes to a bridging F of the same Zr atom; Al goes to a bridging F that isn't bonded to that Zr atom. 5 of the lowest paths were then tried in DFT. The record gives one that runs downhill from the gas if there is one, and otherwise the lowest, preferring those without side reactions. Each saddle has a negative curvature in DFT, and was followed down on both sides. A lower path, or another reaction altogether, may exist. Any barrier between the gas and the path's start wasn't searched for in DFT. Where a path's products lie above its saddle, it was ranked mostly by their energy in the potential. The potential also searched for deeper bound states, from about 30 starts in which the ligand had already passed. By the potential, none was deep enough for its rise to the products to exceed the path's largest.", "zero_point_terms": "They are harmonic, from the vibrations of 17 atoms at and around the reacting bonds, with all the others held.", "warnings": "The optimiser's points go through the program's interface for dynamics, which can warn of a trajectory's energy whenever the search jumps to an unrelated structure. A real change of electronic state at a given structure shows against its single point, and is then listed as a doubt."}, "known_errors": ["This sort missed our check against the temperatures at which chlorosilanes begin to exchange Cl for F on fluoride powders, which tests only an order. Over 14 cases, the path's highest point over the free reagent in r²SCAN+rVV10 put 16 of 22 like pairs (73%) in the measured order, where the mark was 75% and chance gives 50%. No other reagent or sort of surface was tested. Si(CH₃)₄, which doesn't react, lay above SiCl₄ on 5 of the 5 fluorides that have both values, where the mark was 5 of 6. No single step's measured barrier was found.", "A search with twice the effort and another seed led DFT to a highest saddle or a product over 0.1 eV lower in 8 of 28 repeated cases (by up to 1.19 eV), and to another sort of outcome in 3. On bare oxides alone, it found a lower one in 4 of 7. A finer k-mesh changed 14 cases' energies by 0.003 eV on average (0.4% of their mean size), and by at most 0.01.", "Molecules and crystals passed our check of the changes between like cases, against measured or tabulated enthalpies, which include the vibrations that these energies lack. r²SCAN+rVV10's mean errors, with their shares of the enthalpies' mean size, were 0.17 eV (5%) for 19 sublimations of halides, 0.10 eV (9%) for 13 gaseous dimers and adducts, 0.31 eV (33%) for 9 gas reactions that each exchange two to four F for Cl (half of it from InF₃ alone) and 0.33 eV (35%) for 4 reactions that form gaseous acetylacetonates. In the first two groups its values mostly lie above the enthalpies. On r²SCAN+rVV10's structures the four shares were 4, 8, 50 and 52% in HSE06-D3(BJ); 11, 10, 39 and 46% in rev-vdW-DF2; 43, 42, 41 and 53% in RPBE; 4, 5, 35 and 24% in ωB97M-V.", "Energies are electronic ones, extrapolated to no smearing, with no zero-point, thermal or entropy terms and no spin–orbit coupling. They hold for this slab and coverage, and the slab's size wasn't varied for this case."], "doubts": ["Some of these results are doubtful; see the notes after them."], "reacting_bonds": {"site_and_mechanism": "Al goes to a terminal F of the same Zr atom", "bonds_to_form": ["C163–Zr25", "Al161–F143"], "bonds_to_break": ["Al161–C163"], "bonds_free_to_break_or_stay": ["F143–Zr25"]}, "outcome": "One saddle was found on the path. The step's largest rise is from the adsorbed complex to the products apart.", "values": [{"quantity": "barrier", "definition": "The energy of the saddle less that of the adsorbed complex. The path itself starts 0.59 eV above the latter, and no barrier between those two was calculated.", "eV": {"r²SCAN+rVV10": 0.9, "HSE06-D3(BJ)": 0.93, "rev-vdW-DF2": 0.9, "RPBE": 0.87, "ωB97M-V": 0.89}, "agreement": "The slab's 4 methods with dispersion span 0.04 eV, or 4% of r²SCAN+rVV10's value.", "zero_point_term_to_add_eV": {"r²SCAN+rVV10": -0.02}}, {"quantity": "saddle's energy from the gas", "definition": "The energy of the saddle less that of the reactants apart. It's negative where the saddle lies below the gas's level.", "eV": {"r²SCAN+rVV10": -0.92, "HSE06-D3(BJ)": -0.81, "rev-vdW-DF2": -0.56, "RPBE": 0.48, "ωB97M-V": -0.89}, "agreement": "The slab's 4 methods with dispersion agree on the sign, and span 0.36 eV, or 39% of r²SCAN+rVV10's value. RPBE, without dispersion, has the opposite sign to r²SCAN+rVV10.", "zero_point_term_to_add_eV": {"r²SCAN+rVV10": 0.04}}, {"quantity": "reverse barrier", "definition": "The energy of the saddle less that of the path's end.", "eV": {"r²SCAN+rVV10": 0.62, "HSE06-D3(BJ)": 0.61, "rev-vdW-DF2": 0.55, "RPBE": 0.53, "ωB97M-V": 0.59}, "agreement": "The slab's 4 methods with dispersion span 0.07 eV, or 11% of r²SCAN+rVV10's value.", "zero_point_term_to_add_eV": {"r²SCAN+rVV10": -0.01}}, {"quantity": "largest rise", "definition": "Each method's own largest rise from one state to a later one, between the reactants and the products, among the states that it calculated. In r²SCAN+rVV10 it's from the adsorbed complex to the products apart.", "eV": {"r²SCAN+rVV10": 2.22, "HSE06-D3(BJ)": 2.13, "rev-vdW-DF2": 1.92, "RPBE": 1.0, "ωB97M-V": 2.18}, "agreement": "The slab's 4 methods with dispersion span 0.30 eV, or 14% of r²SCAN+rVV10's value.", "zero_point_term_to_add_eV": {"r²SCAN+rVV10": -0.08}}, {"quantity": "adsorption energy", "definition": "The energy of the adsorbed complex less that of the reactants apart. It's negative where the gas binds. That state is a chemically bound adduct, with Al161–F133 formed. Only places near the reacting sites were searched.", "eV": {"r²SCAN+rVV10": -1.81, "HSE06-D3(BJ)": -1.74, "rev-vdW-DF2": -1.46, "RPBE": -0.39, "ωB97M-V": -1.78}, "agreement": "The slab's 4 methods with dispersion agree on the sign, and span 0.35 eV, or 19% of r²SCAN+rVV10's value. RPBE, without dispersion, has the same sign as r²SCAN+rVV10.", "zero_point_term_to_add_eV": {"r²SCAN+rVV10": 0.06}}, {"quantity": "reaction energy", "definition": "The energy of the products apart less that of the reactants apart. It's negative where the step releases energy. The surface after was relaxed from this path's end, and may not be in its lowest form.", "eV": {"r²SCAN+rVV10": 0.4, "HSE06-D3(BJ)": 0.39, "rev-vdW-DF2": 0.46, "RPBE": 0.61, "ωB97M-V": 0.41}, "agreement": "The slab's 4 methods with dispersion agree on the sign, and span 0.07 eV, or 18% of r²SCAN+rVV10's value. RPBE, without dispersion, has the same sign as r²SCAN+rVV10.", "zero_point_term_to_add_eV": {"r²SCAN+rVV10": -0.02}}, {"quantity": "reaction energy before anything leaves", "definition": "The energy of the path's end less that of the reactants apart.", "eV": {"r²SCAN+rVV10": -1.54, "HSE06-D3(BJ)": -1.42, "rev-vdW-DF2": -1.11, "RPBE": -0.04, "ωB97M-V": -1.48}, "agreement": "The slab's 4 methods with dispersion agree on the sign, and span 0.43 eV, or 28% of r²SCAN+rVV10's value. RPBE, without dispersion, has the same sign as r²SCAN+rVV10.", "zero_point_term_to_add_eV": {"r²SCAN+rVV10": 0.06}}, {"quantity": "desorption energy of what leaves", "definition": "The energy of the products apart less that of the path's end. It includes the surface's relaxation afterwards, and no barrier to it was searched for.", "eV": {"r²SCAN+rVV10": 1.94, "HSE06-D3(BJ)": 1.81, "rev-vdW-DF2": 1.57, "RPBE": 0.66, "ωB97M-V": 1.89}, "agreement": "The slab's 4 methods with dispersion agree on the sign, and span 0.37 eV, or 19% of r²SCAN+rVV10's value. RPBE, without dispersion, has the same sign as r²SCAN+rVV10.", "zero_point_term_to_add_eV": {"r²SCAN+rVV10": -0.07}}], "rate_constants": {"about": "log₁₀ of rates in s⁻¹ over one saddle at one site, by harmonic transition-state theory. Each takes its method's energies, and r²SCAN+rVV10's quantum vibrations of the atoms that the zero-point terms cover, with those under 50 cm⁻¹ raised to that. The spread is that of the methods with dispersion. It isn't the whole error, since tunnelling, other paths, anharmonic motion and the other atoms' entropy are left out. None is given where a barrier is too low for the theory, or from a molecule that the method binds by under 3kT. They haven't been checked against measurements, and aren't rates of growth or etching.", "tables": [{"of": "From the gas over the saddle. It's for a free site and an ideal gas at 1 Torr, and holds while adsorbed molecules mostly desorb again. None is given where they would mostly fill the site. The products lie above this saddle, so the whole step can be far slower.", "rates": [{"celsius": 250, "log10_per_second": {"r²SCAN+rVV10": null, "HSE06-D3(BJ)": null, "rev-vdW-DF2": 3.8, "RPBE": -6.3, "ωB97M-V": null}}, {"celsius": 350, "log10_per_second": {"r²SCAN+rVV10": null, "HSE06-D3(BJ)": null, "rev-vdW-DF2": 3.0, "RPBE": -5.4, "ωB97M-V": null}}]}, {"of": "From the adsorbed complex over the saddle. The molecule can desorb instead, so this doesn't rank gases by how readily they react. The products lie above this saddle, so the whole step can be far slower.", "rates": [{"celsius": 150, "log10_per_second": {"r²SCAN+rVV10": 1.8, "HSE06-D3(BJ)": 1.4, "rev-vdW-DF2": 1.8, "RPBE": 2.1, "ωB97M-V": 1.9}, "spread_in_decades": 0.5}, {"celsius": 250, "log10_per_second": {"r²SCAN+rVV10": 3.8, "HSE06-D3(BJ)": 3.4, "rev-vdW-DF2": 3.8, "RPBE": 4.1, "ωB97M-V": 3.9}, "spread_in_decades": 0.5}, {"celsius": 350, "log10_per_second": {"r²SCAN+rVV10": 5.1, "HSE06-D3(BJ)": 4.9, "rev-vdW-DF2": 5.2, "RPBE": 5.4, "ωB97M-V": 5.3}, "spread_in_decades": 0.4}]}, {"of": "Backwards from the path's end over the saddle. The molecule can desorb instead, so this doesn't rank gases by how readily they react.", "rates": [{"celsius": 150, "log10_per_second": {"r²SCAN+rVV10": 5.5, "HSE06-D3(BJ)": 5.7, "rev-vdW-DF2": 6.5, "RPBE": 6.7, "ωB97M-V": 5.9}, "spread_in_decades": 1.0}, {"celsius": 250, "log10_per_second": {"r²SCAN+rVV10": 6.9, "HSE06-D3(BJ)": 7.1, "rev-vdW-DF2": 7.7, "RPBE": 7.9, "ωB97M-V": 7.2}, "spread_in_decades": 0.8}, {"celsius": 350, "log10_per_second": {"r²SCAN+rVV10": 7.9, "HSE06-D3(BJ)": 8.0, "rev-vdW-DF2": 8.5, "RPBE": 8.7, "ωB97M-V": 8.1}, "spread_in_decades": 0.6}]}]}, "notes": ["The bond Al161–F143 is already made at the path's start, so the reagent is chemically bound there, and any barrier to that bond's forming is unknown."], "states": {"about": "All of these are r²SCAN+rVV10's, unless a key names another method. An atom's number is its place in the cell, and a bonded neighbour is any atom within about 1.3 times the sum of the covalent radii, which at a saddle can be a mere contact. Energies count from the surface before the step, with any arriving gas far away. An imaginary wavenumber is from DFT's curvature along a direction that the optimiser's model gave, so its size is a lower limit. Stiff vibrations are the harmonic ones above 1300 cm⁻¹, of the atoms around the reacting bonds alone. A slab's gap and edges are those of the whole thin slab at its k-points, surface states and underside included, so they aren't the material's own. Where a molecule has no bound empty level, its LUMO is a state of its box. The dipole is the whole cell's, and is positive where its positive end is on top.", "in_order": [{"state": "the surface before the step", "is": "a minimum", "lengths_Å": {"F143–Zr25": 1.88}, "bonded_neighbours_Å": {"Zr25": "F143 1.88, F133 2.02, F110 2.03, F119 2.04, F124 2.05, F116 2.12", "F143": "Zr25 1.88"}, "bader_charges_e": {"Zr25": 2.88, "F143": -0.65}, "gap_eV": {"r²SCAN+rVV10": 5.56, "HSE06-D3(BJ)": 7.06}, "band_edges_from_the_vacuum_eV": {"r²SCAN+rVV10": {"highest_filled": -10.82, "lowest_empty": -5.26}, "HSE06-D3(BJ)": {"highest_filled": -11.98, "lowest_empty": -4.92}}, "dipole_e_Å": 0.01}, {"state": "the arriving gas", "is": "a molecule of AlC₂H₆Cl", "lengths_Å": {"Al161–C163": 1.94}, "bonded_neighbours_Å": {"Al161": "C167 1.94, C163 1.94, Cl162 2.11", "C163": "H164 1.09, H166 1.09, H165 1.09, Al161 1.94"}, "bader_charges_e": {"Al161": 2.36, "C163": -0.77}, "homo_lumo_gap_eV": {"r²SCAN+rVV10": 5.82, "HSE06-D3(BJ)": 6.49}}, {"state": "the adsorbed complex", "is": "a minimum off the path, the lowest that was found with the gas whole, which may lie at another site", "energy_eV": -1.81, "lengths_Å": {"Al161–C163": 1.93, "Al161–F133": 1.8, "Cl162–Zr24": 2.52}, "bonded_neighbours_Å": {"Zr24": "F144 1.89, F132 2.06, F118 2.08, F145 2.09, F123 2.15, F117 2.20, Cl162 2.52", "F133": "Al161 1.80, Zr25 2.12", "Al161": "F133 1.80, C167 1.93, C163 1.93, Cl162 2.37", "Cl162": "Al161 2.37, Zr24 2.52", "C163": "H165 1.09, H164 1.09, H166 1.09, Al161 1.93"}, "bader_charges_e": {"Zr24": 2.84, "F133": -0.85, "Al161": 2.42, "Cl162": -0.73, "C163": -0.77, "sum over the atoms from the gas": 0.21}, "gap_eV": {"r²SCAN+rVV10": 2.15, "HSE06-D3(BJ)": 3.14}, "dipole_e_Å": 0.26, "other_bonds_since_the_reactants": "Zr24–Cl162, Zr25–F145 and F133–Al161 formed, and Zr24–F133 parted"}, {"state": "the path's start", "is": "a minimum", "energy_eV": -1.23, "lengths_Å": {"C163–Zr25": 2.42, "Al161–F143": 1.81, "Al161–C163": 2.11, "F143–Zr25": 2.09}}, {"state": "the saddle", "is": "a saddle", "energy_eV": -0.92, "lengths_Å": {"C163–Zr25": 2.27, "Al161–F143": 1.74, "Al161–C163": 2.64, "F143–Zr25": 2.19}, "angles_deg": {"Al161–C163–Zr25": 89, "F143–Zr25–C163": 76, "C163–Al161–F143": 74, "Zr25–F143–Al161": 121}, "imaginary_wavenumber_per_cm": 127, "bonded_neighbours_Å": {"Zr25": "F119 2.04, F110 2.05, F133 2.07, F124 2.12, F116 2.13, F143 2.19, C163 2.27", "F143": "Al161 1.74, Zr25 2.19", "Al161": "F143 1.74, C167 1.91, Cl162 2.08", "C163": "H164 1.09, H166 1.10, H165 1.11, Zr25 2.27"}, "bader_charges_e": {"Zr25": 2.77, "F143": -0.86, "Al161": 2.45, "C163": -0.55}, "gap_eV": {"r²SCAN+rVV10": 3.15, "HSE06-D3(BJ)": 4.17}, "dipole_e_Å": 0.38}, {"state": "the path's end", "is": "a minimum", "energy_eV": -1.54, "lengths_Å": {"C163–Zr25": 2.19, "Al161–F143": 1.78, "Al161–C163": 3.67, "F143–Zr25": 2.17}, "bonded_neighbours_Å": {"Zr25": "F110 2.07, F119 2.07, F133 2.08, F116 2.16, F124 2.17, F143 2.17, C163 2.19", "F143": "Al161 1.78, Zr25 2.17", "Al161": "F143 1.78, F146 1.83, C167 1.92, Cl162 2.09", "C163": "H165 1.09, H164 1.10, H166 1.10, Zr25 2.19"}, "bader_charges_e": {"Zr25": 2.73, "F143": -0.85, "Al161": 2.5, "C163": -0.47}, "gap_eV": {"r²SCAN+rVV10": 2.41, "HSE06-D3(BJ)": 3.44}, "dipole_e_Å": 0.05, "other_bonds_since_the_reactants": "F146–Al161 formed"}, {"state": "the surface after the step", "is": "a minimum", "lengths_Å": {"C163–Zr25": 2.17}, "stiff_vibrations_per_cm": [1389, 1401, 2980, 3060, 3100], "bonded_neighbours_Å": {"Zr25": "F119 2.03, F133 2.03, F124 2.06, F110 2.06, F116 2.15, C163 2.17", "C163": "H166 1.09, H164 1.10, H165 1.10, Zr25 2.17"}, "bader_charges_e": {"Zr25": 2.72, "C163": -0.54}, "gap_eV": {"r²SCAN+rVV10": 2.82, "HSE06-D3(BJ)": 3.88}, "band_edges_from_the_vacuum_eV": {"r²SCAN+rVV10": {"highest_filled": -7.85, "lowest_empty": -5.03}, "HSE06-D3(BJ)": {"highest_filled": -8.56, "lowest_empty": -4.68}}, "dipole_e_Å": 0.2}, {"state": "the leaving gas", "is": "a molecule of AlCH₃ClF", "lengths_Å": {"Al161–F143": 1.64}, "stiff_vibrations_per_cm": [1444, 1444, 3036, 3099, 3125], "bonded_neighbours_Å": {"F143": "Al161 1.64", "Al161": "F143 1.64, C167 1.92, Cl162 2.09"}, "bader_charges_e": {"F143": -0.89, "Al161": 2.44}, "homo_lumo_gap_eV": {"r²SCAN+rVV10": 6.89, "HSE06-D3(BJ)": 7.41}}]}, "structures": {"about": "Positions in Å of the reacting groups and the atoms that hold them, with the vacuum along +z. The minima and saddles are r²SCAN+rVV10's. The slab is periodic in its plane, so two bonded atoms may be printed a cell apart.", "the path's start": "Zr25 15.17 11.85 17.92; F110 17.03 11.04 18.20; F116 16.05 12.87 16.37; F119 13.26 11.68 17.20; F124 15.27 10.38 16.43; F133 14.37 13.71 18.16; F143 14.47 10.25 19.06; F146 12.18 7.22 18.91; Al161 14.90 10.75 20.75; Cl162 16.42 9.48 21.42; C163 15.76 12.58 20.14; H164 15.11 13.38 20.51; H165 16.45 12.30 20.96; H166 16.50 13.08 19.49; C167 13.31 11.14 21.77; H168 12.75 10.23 21.97; H169 13.56 11.59 22.73; H170 12.64 11.83 21.24", "the saddle": "Zr25 15.14 11.78 17.96; F110 17.03 11.02 18.21; F116 16.09 12.93 16.45; F119 13.23 11.81 17.24; F124 15.27 10.43 16.34; F133 14.61 13.74 18.33; F143 14.31 9.87 18.63; F146 12.60 7.54 18.94; Al161 14.08 9.51 20.31; Cl162 15.47 8.13 21.01; C163 15.26 11.87 20.23; H164 14.39 12.33 20.71; H165 15.64 11.04 20.86; H166 16.07 12.60 20.31; C167 12.55 10.05 21.32; H168 11.71 9.38 21.11; H169 12.78 9.95 22.39; H170 12.21 11.06 21.12", "the path's end": "Zr25 15.14 11.79 18.03; F110 17.08 11.07 18.16; F116 16.06 12.95 16.45; F119 13.23 11.74 17.23; F124 15.31 10.34 16.42; F133 14.49 13.75 18.26; F143 14.28 9.96 18.83; F146 12.91 7.64 18.96; Al161 13.67 8.86 20.09; Cl162 15.32 7.88 20.92; C163 15.45 12.07 20.18; H164 14.50 12.32 20.65; H165 15.88 11.20 20.68; H166 16.13 12.92 20.32; C167 12.29 9.59 21.21; H168 11.29 9.54 20.76; H169 12.27 9.05 22.16; H170 12.46 10.65 21.44"}, "notes_on_the_results": {"doubts": ["The path's start lies 0.59 eV above the adsorbed complex. No path up to it was converged, so a higher saddle may lie there.", "In the adsorbed complex, from which the barrier counts, the gas is bonded to Zr24 and F133 and not to the reacting site. In r²SCAN+rVV10 0.59 eV of that value is its move from there to the path's start."]}, "run_times": ["search for a molecule's low forms with the learned potential OrbMol-v2, 2 runs (7 to 10 atoms): 16 to 21 s each on 8 vCPUs (AMD EPYC).", "search for the step's paths with the learned potential PET-MAD and D3(BJ) (170 atoms): 10,634 s on 16 vCPUs (AMD EPYC).", "r²SCAN+rVV10 relaxation, with the learned potential PET-MAD choosing the steps, 9 runs (160 to 170 atoms): 44 to 180 s each on 16 vCPUs (AMD EPYC).", "r²SCAN+rVV10 single point, with a search for lower electronic states, 12 runs (160 to 170 atoms): 111 to 317 s each on 16 vCPUs (AMD EPYC).", "r²SCAN+rVV10 relaxation of a molecule in the DFT code, with the learned potential PET-MAD choosing the steps, 3 runs (7 to 10 atoms): 19 to 39 s each on 8 vCPUs (AMD EPYC).", "r²SCAN+rVV10 single point of a molecule in the DFT code, with a search for lower electronic states, 5 runs (7 to 10 atoms): 25 to 54 s each on 8 vCPUs (AMD EPYC).", "r²SCAN+rVV10 search for saddles and their ends in the DFT code, with the learned potential PET-MAD choosing the steps (170 atoms): 7,637 s on 16 vCPUs (AMD EPYC).", "rev-vdW-DF2 single point of a molecule in the DFT code, with a search for lower electronic states, 4 runs (7 to 10 atoms): 18 to 48 s each on 8 vCPUs (AMD EPYC).", "RPBE single point of a molecule in the DFT code, with a search for lower electronic states, 4 runs (7 to 10 atoms): 11 to 28 s each on 8 vCPUs (AMD EPYC).", "HSE06-D3(BJ) single point of a molecule in the DFT code, with a search for lower electronic states, 4 runs (7 to 10 atoms): 32 to 51 s each on 8 vCPUs (AMD EPYC).", "ωB97M-V single point of a molecule in the DFT code, with a search for lower electronic states, 2 runs (7 to 10 atoms): 50 to 130 s each on 8 vCPUs (AMD EPYC).", "rev-vdW-DF2 single point, with a search for lower electronic states, 3 runs (160 to 163 atoms): 52 to 88 s each on 16 vCPUs (AMD EPYC).", "RPBE single point, with a search for lower electronic states, 3 runs (160 to 163 atoms): 42 to 95 s each on 16 vCPUs (AMD EPYC).", "HSE06-D3(BJ) single point, with a search for lower electronic states, 3 runs (160 to 163 atoms): 20 to 26 s each on one H200.", "ωB97M-V single point, with a search for lower electronic states, 3 runs (160 to 163 atoms): 55 to 64 s each on one H200.", "rev-vdW-DF2 single points on 4 structures in the DFT code, with a search for lower electronic states (170 atoms): 479 s on 16 vCPUs (AMD EPYC).", "RPBE single points on 4 structures in the DFT code, with a search for lower electronic states (170 atoms): 408 s on 16 vCPUs (AMD EPYC).", "HSE06-D3(BJ) single points on 4 structures in the DFT code, with a search for lower electronic states (170 atoms): 101 s on one H100.", "ωB97M-V single points on 4 structures in the DFT code, with a search for lower electronic states (170 atoms): 284 s on one H100.", "r²SCAN+rVV10 force constants by finite differences in the DFT code, 5 runs (160 to 170 atoms): 465 to 2,187 s each on 16 vCPUs (AMD EPYC).", "r²SCAN+rVV10 force constants by finite differences in the DFT code, 2 runs (7 to 10 atoms): 241 to 244 s each on 8 vCPUs (AMD EPYC).", "search for bound states with the learned potential PET-MAD and D3(BJ) (170 atoms): 621 s on 16 vCPUs (AMD EPYC).", "search for low forms with the learned potential PET-MAD and D3(BJ) (163 atoms): 2,738 s on 16 vCPUs (AMD EPYC).", "r²SCAN+rVV10 relaxation of a molecule in the DFT code, with the learned potential OrbMol-v2 choosing the steps, 2 runs (7 to 10 atoms): 19 to 20 s each on 16 vCPUs (AMD EPYC).", "a run of the DFT code that needed more memory, 2 runs (7 to 10 atoms): 33 to 47 s each on 8 vCPUs (AMD EPYC).", "ωB97M-V single point of a molecule in the DFT code, with a search for lower electronic states, 2 runs (7 to 10 atoms): 16 to 17 s each on one H200."]}